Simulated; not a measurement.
{"formula": "Cs2Ni2PuS4", "space_group": "C2/m", "property": "magnetic ground state among collinear orders", "method": {"name": "r²SCAN", "program": "dft", "known_error": "On compounds of Ce, Yb and the actinides in our tests, it told rightly whether a magnet has a net moment or is an antiferromagnet in 29 of 41, and gave moments to 30 of 43 that have no magnetic order."}, "notes": ["The moments are spins alone, and a site's is that within a sphere whose radius is about 0.4 of its atom's shortest bond.", "A label such as S1 counts that element's sites, in the structure's order.", "The values with spin–orbit coupling rest on a further run, with no atom moved and the spins started along c. All the others leave it out. A small change in an actinide's spin doesn't show that the coupling matters little.", "The polarisation is averaged over about 0.1 eV.", "A partly filled 5f shell has several states in r²SCAN, and a calculation can end in one that is up to 0.1 eV per atom above the lowest, with another gap and another ranking of the magnetic orders. In our tests, r²SCAN's volumes for metals with moments on plutonium ran from 6% too small to 10% too large.", "The moments on plutonium are the spins alone, without the orbital moment, which opposes the spin and is usually as large or larger. The real moments on plutonium, and their order, may be quite different, and in many such metals they vanish. With five 5f electrons plutonium's real moment is about 1 μB at most, and with six it is zero, so a larger spin here doesn't mean a larger real moment.", "The fillings of the 5f orbitals in these states weren't compared, so some of the difference between them may not be a coupling of the spins.", "r²SCAN can give a metal moments that are too large, or that the real one lacks, and can choose the wrong order."], "caution": "Some of these results are doubtful; see the notes after them.", "values": {"magnetic_order": "ferrimagnetic", "kind_of_order_is_decided_in_this_method": false, "net_moment_μB_per_formula_unit": 2.0, "magnetisation_T": 0.1, "site_moments_μB": {"Ni": -1.09, "Pu": 4.58, "S1": -0.17, "S2": -0.1}, "spin_polarisation_at_fermi_level_percent": 100, "whole_band_gap_of_the_insulating_spin_eV": 2.11, "with_spin_orbit": {"sizes_of_spin_moments_μB": {"Ni": 1.07, "Pu": 4.34, "S": 0.13}, "net_spin_moment_μB_per_formula_unit": 1.86}, "without_it_on_the_same_k_points": {"sizes_of_spin_moments_μB": {"Ni": 1.09, "Pu": 4.58, "S": 0.13}, "net_spin_moment_μB_per_formula_unit": 2.0}, "list_of_orders": [{"order": "the ground state's order (spins opposed in none of the Ni–Ni pairs at 2.78 Å, all of the Ni–Pu pairs at 3.45 Å, all at 4.72 Å and all at 7.80 Å)", "energy_meV_per_magnetic_atom": -73}, {"order": "spins opposed in none of the Ni–Ni pairs at 2.78 Å, all of the Ni–Pu pairs at 3.45 Å, all at 4.72 Å and none at 7.80 Å", "energy_meV_per_magnetic_atom": -72}, {"order": "spins opposed in none of the Ni–Ni pairs at 2.78 Å, half of the Ni–Pu pairs at 3.45 Å, half at 4.72 Å and half at 7.80 Å", "energy_meV_per_magnetic_atom": -46}, {"order": "parallel spins", "energy_meV_per_magnetic_atom": 0}, {"order": "spins opposed in all of the Ni–Ni pairs at 2.78 Å, all of the Ni–Pu pairs at 3.45 Å, none at 4.72 Å and all at 7.80 Å", "energy_meV_per_magnetic_atom": 16.4}]}, "structure": {"cell": {"a": 14.686, "b": 3.992, "c": 8.094, "beta": 108.54}, "sites": [["Cs", "4i", 0.1375, 0, 0.5539], ["Ni", "4i", 0.3165, 0, 0.0152], ["Pu", "2a", 0, 0, 0], ["S", "4i", 0.1975, 0, 0.1403], ["S", "4i", 0.4703, 0, 0.2128]], "relaxed_in": "r²SCAN", "starting_structure": "a calculated one from the Alexandria database"}, "ground_state": {"method": "r²SCAN", "program": "dft", "energy_above_hull_meV_per_atom": 39}, "notes_on_the_results": {"notes": ["By their coarse meshes of k-points, the list's energies can be several meV off.", "The magnetic order is undecided, since the lowest states are too close to rank with confidence. One of them has opposed spins and no net moment, and the values are for another. Spins are parallel out to 2.75 Å, and opposed in all of the Ni–Pu pairs at 3.39 Å and in none of the Ni–Ni pairs at 3.99 Å.", "No state is clearly lower than this one, of those found from 12 collinear starts. The list's distances and energies, per Ni or Pu atom, are from rougher runs with fewer k-points, on the structure relaxed from parallel spins. With the two compared states relaxed and with the full k-points, this state lies 86 meV per Ni or Pu atom below parallel spins. The list leaves out further states, from −13.2 up.", "It is a half-metal, with its gap in the minority spin. DFT can miss strong correlation in the 5f bands of plutonium, so the real states at the Fermi level may be quite different.", "Spin–orbit coupling takes the ground state's density of states at the Fermi level from 0.34 to 0.49 per eV per atom."]}}